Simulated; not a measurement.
{"formula": "Na3Sn2ClF6", "space_group": "R-3c", "property": "point defect", "of": {"defect": "Tb on Na's site", "site": ["Na", "12c", 0, 0, 0.1844]}, "method": {"name": "HSE06 supercell at one k-point, with the atoms held where r²SCAN left them after a search in PBEsol, and corrected for its size, with the 4f electrons of Tb held in the core, as many as Tb³⁺ has", "program": "VASP 6.6.1, with our DFT code for the band gap and the permittivities, and pydefect 0.10.1 for the correction", "known_error": "This sort of defect wasn't checked systematically, but donors' levels deeper than 0.1 eV were 0.3 eV from measured ones on average, and anion vacancies' 0.5 eV; any level at which the 4f shell of Tb gains or loses an electron is missing, and so is any charge that needs one."}, "notes": ["Only the nearest neighbours are listed, so longer bonds may be left out.", "The remaining notes are on the crystal's structure and ground state.", "The gap of a halide in r²SCAN is typically 25 to 35% too narrow, by our tests."], "caution": "Some of these results are doubtful; see the notes after them.", "structure": {"cell": {"a": 5.722, "c": 42.993}, "sites": [["Na", "6b", 0, 0, 0], ["Na", "12c", 0, 0, 0.1844], ["Sn", "12c", 0, 0, 0.1081], ["Cl", "6a", 0, 0, 0.25], ["F", "36f", 0.0434, 0.418, 0.3069]], "relaxed_in": "r²SCAN", "starting_structure": "a calculated one from the Materials Cloud three-dimensional crystals database, as copied in the data set Massive Atomic Diversity"}, "values": {"host_band_gap_eV": 4.23, "stable_charges": [2, 0], "further_charges_may_be_stable": true, "transition_levels": [{"charges": "+2/0", "above_valence_band_eV": 3.32, "below_conduction_band_eV": 0.91}]}, "ground_state": {"method": "r²SCAN", "program": "our DFT code", "energy_above_hull_meV_per_atom": 0, "magnetic_order": "none"}, "notes_on_the_results": {"notes": ["Charges from +2 to 0 were calculated, in a supercell of 72 atoms whose images lie 9.9 Å apart. There, at one mean-value k-point, away from Γ, VASP relaxed 13 defect structures with PBEsol, and then, with r²SCAN, the best at each charge that the defect held. A relaxation stops, often at its first step in the second functional, once it is predicted to gain under 4 meV more in the first or 8 meV in the second, and that gain is counted. One that runs out of steps may have up to 50 meV left. The size correction (after Kumagai and Oba) uses a static permittivity of 6.1 to 13.3 by axis. Of two sites it is on the one that is lowest at a charge of +2, by 0.15 eV in PBEsol. Its other charges were started only there, and on another site its levels may differ.", "VASP then ran HSE06 on three of the defect's structures and on the perfect cell, with the atoms held. Those are the states that were stable in r²SCAN or might become so, and the hybrid hasn't tested any other charge. The valence-band top is the perfect cell's highest level, moved by r²SCAN's step from its k-point to the true top, and the gap of 4.2 eV is HSE06's by our DFT code. These values leave out spin–orbit coupling, which narrows the ground state's gap by 0.02 eV.", "As the Fermi level rises through the gap, the defect's charge goes from +2 to 0. (+2/0) lies 3.32 eV above the valence-band top and 0.91 eV below the conduction-band bottom. It takes more than one electron at once, but there the charge +1 lies 0.07 eV higher, so near that a negative U isn't shown. No negative state was found to be stable in the gap.", "Counting from the valence-band top, the study from r²SCAN's energies, in the same gap, has (+2/+1) at 2.61 eV; (+1/0) unsettled at 3.90 eV. That study's energy at a charge of +1 isn't plain r²SCAN's, whose self-interaction tends to spread a carrier. The trapped electron's energy is taken from its orbital, as calculated in the same structure without that carrier.", "At a charge of +2, it has 6 F at 2.20 to 2.29 Å and 1 Cl at 2.72 Å, where Na had 6 F at 2.31 to 2.45 Å and 1 Cl at 2.82 Å. At a charge of 0, it has 6 F at 2.12 to 2.38 Å and 1 Cl at 2.66 Å, where Na had 6 F at 2.31 to 2.45 Å and 1 Cl at 2.82 Å, and lies 0.3 Å off the site, and 2 Sn atoms have moved 0.8 to 0.9 Å away from the defect's site.", "With self-interaction taken out, the study in r²SCAN traps an electron 1.62 eV from the conduction-band bottom, at a charge of +1. Methods can differ by half an eV or more on such a carrier, even on one structure.", "At a charge of 0 at least one starting structure didn't settle, or rearranged the whole cell, and is left out. The 4f electrons of Tb are held in the core, so any band edge, level or trapping that they would bring is left out. No run was made at a negative charge, since the search stops where PBEsol shows no level of the defect's own for more electrons, so such a state isn't ruled out.", "HSE06 often makes so wide a gap too narrow, by a few tenths of an eV or, in the widest, by over 2 eV, so levels may lie further from one edge or both than is given, and one just inside the true gap may be missed."]}, "run_times": {"this_property": ["Our DFT code, r²SCAN single point (24 atoms, 32 k-points): 11 s on 4 vCPUs (AMD EPYC).", "Our DFT code, HSE06 single point with band energies (24 atoms, 16 k-points, bands at 2 k-points): 75 s on 16 vCPUs (AMD EPYC).", "Our DFT code, r²SCAN single point with band energies (24 atoms, 50 k-points, bands at 4 k-points): 13 s on 4 vCPUs (AMD EPYC).", "Our DFT code, r²SCAN DFPT Γ-point phonons, permittivity and Born charges with their ground state (24 atoms, 32 k-points, further k-points of its own for the field's response): 70 s on 16 vCPUs (AMD EPYC).", "pydefect, finite-size charge corrections, 24 runs: 2 to 6 s each on 4 vCPUs, summing to 86 s.", "Its runs, timed or not, include those on the perfect crystal, and the semilocal search for the defect's structures."]}}